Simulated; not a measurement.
{"material": "amorphous Hf₈₀Al₂₀ oxide", "nominal_atomic_percent": {"Al": 6.9, "Hf": 27.59, "O": 65.52}, "how_its_cells_were_made": "The learned potential PET-MAD-S 1.6 cooled 6 melts of about 100 atoms (starting temperature 4100 to 4400 K) at 90 to 98 K/ps, with its pressure corrected to DFT's, to 45% of their starting temperature, and then to 300 K in a few ps. VASP, in r²SCAN+rVV10 without spin, then relaxed each glass's atoms and volume at 0 K. Springs kept the hot anions from pairing. So fast a quench leaves more disorder than a real glass has, and the composition may really crystallise or unmix.", "cell": "Number 6 of 6. One cell's values scatter about the glass's.", "atoms_in_the_cell": {"Al": 8, "Hf": 28, "O": 68}, "structure": {"method": "A learned potential's quench, last relaxed in r²SCAN+rVV10 by our DFT code.", "cubic_cell_side_angstrom": 10.78, "positions_angstrom": {"Al": [[8.53, 2.96, 1.56], [4.28, 8.35, 8.23], [5.44, 10.69, 6.25], [2.48, 2.52, 1.42], [6.39, 5.61, 4.53], [8.21, 4.28, 9.86], [9.32, 6.84, 9.64], [3.73, 6.43, 5.34]], "Hf": [[0.82, 0.01, 2.33], [7.72, 0.19, 1.86], [2.52, 3.78, 8.88], [10.47, 9.33, 8.22], [10.34, 1.75, 10.08], [5.45, 2.07, 3.47], [10.2, 3.88, 7.53], [5.38, 3.4, 0.02], [3.81, 5.21, 2.47], [8.14, 1.39, 7.52], [7.15, 7.7, 6.84], [8.9, 9.74, 4.91], [9.53, 6.5, 4.57], [5.73, 8.72, 3.47], [3.12, 2.24, 6.27], [2.54, 10.67, 8.71], [7.45, 9.27, 9.68], [8.38, 3.04, 4.63], [1.83, 7.21, 10.44], [1.13, 4.42, 4.96], [2.68, 9.28, 5.81], [4.5, 10.77, 1.14], [6.94, 6.03, 1.4], [2.5, 8.12, 2.96], [9.84, 8.15, 1.75], [10.74, 4.85, 1.75], [0.22, 1.19, 5.63], [6.11, 4.09, 7.05]], "O": [[8.7, 8.29, 0.06], [10.13, 8.35, 3.75], [1.78, 4.09, 1.92], [3.33, 3.03, 10.65], [1.6, 9.11, 7.59], [0.57, 10.75, 9.44], [1.11, 8.84, 1.51], [6.55, 10.2, 0.42], [2.96, 5.0, 4.48], [10.34, 1.72, 7.5], [8.75, 6.42, 2.42], [1.6, 3.91, 6.94], [8.69, 10.64, 8.87], [9.65, 3.83, 0.37], [7.78, 9.44, 3.22], [4.03, 9.11, 2.18], [4.59, 1.31, 5.25], [0.79, 1.69, 1.0], [10.34, 0.45, 3.86], [5.93, 5.06, 2.96], [7.55, 2.02, 2.93], [3.92, 7.46, 6.79], [8.76, 2.69, 9.1], [8.07, 5.11, 4.74], [1.79, 2.45, 4.75], [8.73, 1.46, 0.66], [1.9, 9.86, 3.88], [5.13, 5.32, 5.69], [9.71, 10.18, 1.61], [8.62, 8.06, 8.36], [7.23, 3.87, 0.82], [5.59, 1.76, 1.18], [6.96, 5.85, 7.36], [4.12, 10.01, 7.44], [4.56, 9.49, 5.03], [6.21, 1.14, 7.38], [7.02, 9.74, 6.04], [5.78, 0.08, 2.99], [3.8, 0.13, 10.15], [8.57, 1.08, 5.51], [4.16, 3.64, 7.51], [7.84, 6.0, 10.37], [0.63, 3.27, 9.28], [4.95, 5.22, 0.69], [2.21, 7.52, 4.93], [2.7, 1.78, 8.23], [2.36, 5.64, 9.51], [10.3, 10.09, 6.35], [10.28, 3.13, 5.38], [6.42, 3.81, 9.13], [3.18, 8.42, 9.59], [6.02, 8.42, 8.54], [9.48, 5.23, 8.79], [2.04, 0.47, 6.29], [2.58, 6.61, 1.54], [8.92, 7.9, 5.88], [6.23, 7.75, 1.77], [8.14, 3.36, 6.8], [0.16, 7.7, 9.31], [9.49, 3.62, 2.9], [0.36, 5.73, 3.55], [10.72, 6.54, 0.66], [6.34, 3.15, 4.97], [6.61, 7.35, 4.79], [4.0, 3.16, 2.59], [4.25, 7.0, 3.63], [10.52, 5.51, 6.08], [2.87, 0.86, 2.0]]}}, "density": {"method": "The volume that VASP's r²SCAN+rVV10 gave after the learned potential's quench.", "known_error": "It was 4% from the measured density (root mean square) in 45 oxide glasses and dense films.", "g_per_cm3": 8.35}, "thermal_conductivity": {"method": "Calculated by the harmonic theory of Allen and Feldman, in r²SCAN+rVV10 without spin, by our plane-wave PAW DFT code. That relaxed the cell's atoms again at its volume, to 0.003 eV/Å, and found its force constants by perturbation theory, at 500 eV and Γ. They were interpolated to 4×4×4 wavevectors, with the long-ranged forces of the Born charges. A mode's diffusivity sums its couplings to the others by the heat flux, and we gave that sum's delta function a Gaussian's standard deviation of 1.2 meV, which is four spacings of the lower half of the modes. The modes have Bose–Einstein statistics, and the structure is frozen at every temperature. Anharmonicity, the long free paths of sound waves, any electrons' heat and a film's interfaces are left out.", "known_error": "It usually reads low, and it failed its check on films. For about 55 bulk oxide glasses at room temperature, it gave a median 0.8 of the measured value, and 0.65 to 1.1 for eight in ten. About a quarter of those were measured as diffusivities, which we multiplied by our own heat capacities. For 19 oxide and nitride films the median was 0.8 too, but that range was 0.5 to 1.6, and it predicted the changes between one laboratory's films no better than assuming none. In–Zn and In–Ga–Zn oxides read 0.45 to 0.75, and no oxide of Hf or Zr could be checked. Other temperatures are nearly unchecked, and the cold values can be much lower still, as Si₃N₄'s was at 100 K.", "at_300_k_w_per_m_k": 0.825, "along_x_y_and_z_at_300_k_w_per_m_k": [0.827, 0.856, 0.791], "by_temperature_w_per_m_k": {"100 K": 0.385, "150 K": 0.541, "200 K": 0.665, "250 K": 0.757, "300 K": 0.825, "400 K": 0.911, "500 K": 0.96, "600 K": 0.99}}, "dielectric_response": {"method": "Perturbation theory in r²SCAN+rVV10 by our DFT code, on a shifted 2×2×2 mesh, with the ions' part from the harmonic modes at Γ. One soft mode can dominate that part in a cell.", "known_error": "These weren't themselves checked against measurements. In 356 oxide cells both constants were a median 2% above those of a method in VASP, whose static constant erred by about 25% against measured oxides. That one was 1.6 to 1.8 times too high for five of nine films with much La or Zr, and only 0.4 to 0.6 of the four highest measured constants, those of Nb₂O₅, SrTa₂O₆, LaLuO₃ and a bismuth borate.", "electronic_dielectric_constant": 4.07, "static_dielectric_constant": 16.0, "mean_born_charges_e": {"Al": 3.03, "Hf": 4.9, "O": -2.38}}, "run_times": ["r²SCAN+rVV10 relaxation, perturbation theory with a field and Allen–Feldman sums in our DFT code (104 atoms): 803 s on 16 vCPUs (AMD EPYC)."]}